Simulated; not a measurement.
{"formula": "Tb2Mg", "space_group": "I4/mmm", "property": "plasma frequency and Fermi velocity", "method": {"name": "r²SCAN", "program": "Our DFT code and BoltzTraP2 26.3.1", "known_error": "In our tests on 28 metals, its plasma frequencies missed the measured ones by 13% in the median and were mostly too high, most of all in the magnets Fe and FeSn, at 1.7 and 2.6 times the measured."}, "notes": ["BoltzTraP2 interpolated the bands from 212 irreducible k-points. The sums over the Fermi surface are at 300 K, without spin–orbit coupling. The plasma frequency is Drude's, unscreened. All electrons are taken to have one mean free path λ, which isn't calculated. Correlations that make electrons heavier are left out.", "These are the figures of the magnetic order that is given, and can change much with that order.", "The remaining notes are on the crystal's structure and ground state.", "Tb is calculated as trivalent, with its 4f electrons held in the core, so their moment and levels are left out. Its PAW file is pslibrary's, regenerated with an added f projector that was set by agreement with VASP."], "caution": "The crystal's structure or ground state is in some doubt; see the notes after the results.", "structure": {"cell": {"a": 3.675, "c": 13.023}, "sites": [["Tb", "4e", 0, 0, 0.3409], ["Mg", "2a", 0, 0, 0]], "relaxed_in": "r²SCAN", "starting_structure": "a calculated one from the Materials Project"}, "values": {"plasma_frequency_eV": 2.88, "rms_fermi_velocity_1e5_m_per_s": 3.19, "resistivity_times_mean_free_path_1e-16_ohm_m2": 20.1, "lowest_plasma_frequency_eV": 2.6, "highest_plasma_frequency_eV": 3.01, "resistivity_times_mean_free_path_along_best_axis_1e-16_ohm_m2": 18.3, "resistivity_times_mean_free_path_along_worst_axis_1e-16_ohm_m2": 25.3, "spin_polarisation_of_current_percent": -13}, "ground_state": {"method": "r²SCAN", "program": "our DFT code", "energy_above_hull_meV_per_atom": null, "magnetic_order_without_4f_moments": "ferromagnetic"}, "notes_on_the_results": {"notes": ["The plasma frequency is 3.01 eV in the ab plane and 2.60 along c, with a root mean square of 2.88.", "The resistivity times λ is 18.3 × 10⁻¹⁶ Ω m² in the ab plane and 25.3 along c, with a harmonic mean of 20.1.", "The mean plasma frequency is 1.90 eV for the majority spin and 2.17 eV for the minority spin, which add in squares. In these sums the two spins have 0.37 and 0.55 states per eV and atom, with root-mean-square velocities of 3.30 and 3.11 × 10⁵ m/s. With one relaxation time, the current's spin polarisation is 13%, in favour of the minority spin.", "The remaining notes are on the crystal's structure and ground state.", "Learned potentials relaxed some other structures of this formula and put them higher, and DFT didn't calculate them, so one may still be lower.", "DFT often gives a metal weak moments, outside its 4f shells, that the real one lacks, so this one's may not be real.", "Its lanthanide's own metal may have a lower magnetic order or stacking than we have counted, which could raise the energy above the hull slightly."]}, "run_times": {"this_property": ["Our DFT code, r²SCAN single point with band energies (3 atoms, 2,700 k-points, bands at 87 k-points, spin-polarised): 47 s on 4 vCPUs (AMD EPYC).", "Our DFT code, r²SCAN single point with band energies, 2 runs (3 atoms, 2,700 k-points, spin-polarised): 21 s (bands at 212 k-points) and 22 s (bands at 320 k-points) on 16 vCPUs (AMD EPYC).", "BoltzTraP2, band interpolation and Boltzmann transport, 2 runs (3 atoms, 7 bands): 4 s (87 irreducible k-points) and 4 s (212 irreducible k-points) on 4 vCPUs (Intel Xeon).", "Together these used 15 vCPU-minutes."]}}